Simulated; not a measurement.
{"formula": "LaHPo", "space_group": "P-6m2", "property": "point defect", "of": {"defect": "interstitial Cu"}, "method": {"name": "HSE06 supercell at one k-point, with the atoms held where r²SCAN left them after a search in PBEsol, and corrected for its size", "program": "VASP 6.6.1, with our DFT code for the band gap and the permittivities, and pydefect 0.10.1 for the correction", "known_error": "This sort of defect wasn't checked systematically, but donors' levels deeper than 0.1 eV were 0.3 eV from measured ones on average, and anion vacancies' 0.5 eV."}, "notes": ["Charges from +3 to −1 were calculated, in a supercell of 48 atoms whose images lie 11.4 Å apart. There, at one mean-value k-point, away from Γ, VASP relaxed twelve defect structures with PBEsol, and then, with r²SCAN, the best at each charge that the defect held. A relaxation stops, often at its first step in the second functional, once it is predicted to gain under 4 meV more in the first or 8 meV in the second, and that gain is counted. One that runs out of steps may have up to 50 meV left. The size correction (after Kumagai and Oba) uses a static permittivity of 14.4 to 16.9 by axis.", "Where Cu has a partly filled d or f shell, its levels are less sure, since its structures and spins come from semilocal functionals, and a hybrid too can misplace such a shell. Much of the conduction-band bottom lies on La, whose 4f levels r²SCAN misplaces, so the defect's levels are less sure than usual.", "Only its likeliest places were calculated, so a lower one may have been missed. Only the nearest neighbours are listed, so longer bonds may be left out.", "A shallow level's depth isn't the hybrid's own, since the model takes its mass and permittivity from the study in r²SCAN.", "The remaining notes are on the crystal's structure and ground state.", "Nearly all the compounds of Po from which the hull is built are copies of like elements' compounds, so a missing competing phase is likelier than usual.", "Without spin–orbit coupling, the gap in r²SCAN of a compound of Pb, Bi or Po can be far wider than the real one, as it is in PbTe and Bi₂Te₃.", "With spin–orbit coupling a gap in r²SCAN is usually too narrow, so it needn't be nearer the real one than the gap without."], "caution": "Some of these results are doubtful; see the notes after them.", "structure": {"cell": {"a": 4.294, "c": 4.568}, "sites": [["La", "1a", 0, 0, 0], ["H", "1c", "1/3", "2/3", 0], ["Po", "1f", "2/3", "1/3", 0.5]], "relaxed_in": "r²SCAN", "starting_structure": "a guess, made by putting other elements into another crystal's structure, with its cell estimated from like compounds, by learned potentials and a fit to DFT's volumes"}, "values": {"host_band_gap_eV": 2.23, "stable_charges": [1, 0], "transition_levels": [{"charges": "+1/0", "above_valence_band_eV": 2.22, "below_conduction_band_eV": 0.02, "kind": "shallow donor"}]}, "ground_state": {"method": "r²SCAN", "program": "our DFT code", "energy_above_hull_meV_per_atom": 0, "magnetic_order": "none"}, "notes_on_the_results": {"notes": ["VASP then ran HSE06 on four of the defect's structures and on the perfect cell, with the atoms held. Those are the states that were stable in r²SCAN or might become so, with any other spin that lay lowest in PBEsol but that neither of the two could hold, and the hybrid hasn't tested any other charge. The valence-band top is the perfect cell's highest level, moved by r²SCAN's step from its k-point to the true top, and the gap of 2.2 eV is HSE06's by our DFT code. These values leave out spin–orbit coupling, which narrows the ground state's gap by 0.59 eV.", "As the Fermi level rises through the gap, the defect's charge goes from +1 to 0. (+1/0) is shallow: no deeper state of its electron was found, and a hydrogen-like model with a calculated band mass of 0.3 free-electron masses binds it by roughly 0.018 eV. No negative state was found to be stable in the gap.", "Counting from the valence-band top, the study from r²SCAN's energies, in the same gap, has (+2/+1) at 0.18 eV; (+1/0) shallow, about 0.018 eV from the conduction-band bottom by a hydrogen-like model.", "At a charge of +1, it has 2 H at 1.83 to 1.90 Å and 3 Po at 2.63 Å.", "In HSE06 some of the charge is in a band at a charge of 0, so that state is left out.", "These further numbers aren't settled. A state at a charge of 0 isn't counted, since some of the charge is in a band. If it is counted, then by HSE06's own states, at +3, +2, +1 and 0, (+1/0) lies 0.25 eV inside the conduction band. The energy of so spread an electron depends on the cell. At its one k-point, the perfect crystal's lowest empty level lies 0.58 eV above the conduction-band bottom, and the electron gains up to 0.11 eV by exchange with itself."]}, "run_times": {"this_property": ["Our DFT code, r²SCAN single point (3 atoms, 135 k-points): 2 s on 4 vCPUs (Intel Xeon).", "Our DFT code, HSE06 single point with band energies (3 atoms, 135 k-points, bands at 4 k-points): 14 s on 16 vCPUs (AMD EPYC).", "Our DFT code, r²SCAN single point with band energies (3 atoms, 7×7×7 k-mesh, bands at 4 k-points): 3 s on 4 vCPUs (AMD EPYC).", "Our DFT code, r²SCAN DFPT Γ-point phonons, permittivity and Born charges with their ground state (3 atoms, 294 k-points, 384-point k-mesh for the field's response in a reduced basis, 1,440-point k-mesh for the sum of the electric susceptibility): 73 s on 4 vCPUs (AMD EPYC).", "pydefect, finite-size charge corrections, 17 runs: 2 to 3 s each on 4 vCPUs, summing to 43 s.", "Its runs, timed or not, include those on the perfect crystal, and the semilocal search for the defect's structures."]}}